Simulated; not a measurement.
{"series": "Core levels after a step on bare wurtzite ZnO(10-10): Hf(NMe₂)₄ loses one NMe₂ after another, the first as it arrives from the gas", "what_changes": "the number of ligands already lost", "about": "These values are gathered from the members' own records, and the series may have further members that aren't given here. A pair of members is compared in the methods that have both. The methods disagree on it if two put it in opposite orders, each by more than any stated margin, and it's otherwise too close to tell if one is within that margin. Signs are counted likewise. A percentage is null where the mean size is within the margin. Agreement between methods doesn't show that they're right.", "quantities": [{"quantity": "Hf 4f7/2 binding energy from the clean face's vacuum level, in eV", "methods_and_checks": ["Plane-wave PAW DFT in VASP 6.6.1, as the difference of total energies with and without a core hole, corrected on a surface for the hole's periodic images. Each functional takes the same structure, which r²SCAN+rVV10 in our DFT code relaxed, mostly from a learned potential's proposal. Each element's binding energies are tied to one measured line, so the functionals' agreement on their size shows little, and it's their changes between members that test them. The runs have a frozen core, and on our test molecules r²SCAN's 2p shifts of Al, Si, P and S were on average 6 to 7% larger than all-electron PySCF's, by up to 0.6 eV, and some metals' were off by as large a share or more. A small shift whose initial- and final-state parts nearly cancel can be off by a larger one. A member with unlike atoms of an element gives the sort that its note names. Unless the quantity names an element, that atom can be of another element from one member to the next, as the one that binds comes first. Outside metals each face has its own zero, its vacuum level, so a change of binding energy between faces includes that of their potentials, and spectra wouldn't show it as it stands. Members can differ in their site and coverage, and their own records have the known errors."], "members": [{"member": "0", "note": "4f7/2 of Hf in C6H18HfN3, bonded to 3 N, and to 2 O of the surface; its sort is unchecked against measurements", "r²SCAN": 21.22, "HSE06": 21.22, "PBEsol": 20.91}, {"member": "1", "note": "4f7/2 of Hf in C4H12HfN2, bonded to 2 N, and to 3 O of the surface; its sort is unchecked against measurements", "r²SCAN": 21.56, "HSE06": 21.58, "PBEsol": 21.21}], "agreement": {"margin": 0.1, "all methods": {"on_each_member's_sign": {"agree": 2, "disagree": 0}, "on_each_pair's_order": {"agree": 1, "disagree": 0}}, "HSE06 against r²SCAN": {"on_each_member's_sign": {"agree": 2, "disagree": 0}, "on_each_pair's_order": {"agree": 1, "disagree": 0}, "mean_difference": 0.01, "mean_absolute_difference_as_percent_of_the_mean_size": 0.0, "mean_absolute_difference_in_changes_between_members_as_percent_of_their_mean_size": 5.9}, "PBEsol against r²SCAN": {"on_each_member's_sign": {"agree": 2, "disagree": 0}, "on_each_pair's_order": {"agree": 1, "disagree": 0}, "mean_difference": -0.33, "mean_absolute_difference_as_percent_of_the_mean_size": 1.5, "mean_absolute_difference_in_changes_between_members_as_percent_of_their_mean_size": 11.8}}}, {"quantity": "N 1s binding energy from the clean face's vacuum level, in eV", "methods_and_checks": ["Plane-wave PAW DFT in VASP 6.6.1, as the difference of total energies with and without a core hole, corrected on a surface for the hole's periodic images. Each functional takes the same structure, which r²SCAN+rVV10 in our DFT code relaxed, mostly from a learned potential's proposal. Each element's binding energies are tied to one measured line, so the functionals' agreement on their size shows little, and it's their changes between members that test them. The runs have a frozen core, and on our test molecules r²SCAN's 2p shifts of Al, Si, P and S were on average 6 to 7% larger than all-electron PySCF's, by up to 0.6 eV, and some metals' were off by as large a share or more. A small shift whose initial- and final-state parts nearly cancel can be off by a larger one. A member with unlike atoms of an element gives the sort that its note names. Unless the quantity names an element, that atom can be of another element from one member to the next, as the one that binds comes first. Outside metals each face has its own zero, its vacuum level, so a change of binding energy between faces includes that of their potentials, and spectra wouldn't show it as it stands. Members can differ in their site and coverage, and their own records have the known errors."], "members": [{"member": "0", "note": "1s of N in C6H18HfN3, bonded to 2 C and Hf, and to Zn of the surface; its sort is unchecked against measurements", "r²SCAN": 403.54, "HSE06": 403.6, "PBEsol": 403.73}, {"member": "1", "note": "1s of N in C4H12HfN2, bonded to 2 C and Hf, and to Zn of the surface; its sort is unchecked against measurements", "r²SCAN": 403.36, "HSE06": 403.42, "PBEsol": 403.52}], "agreement": {"margin": 0.1, "all methods": {"on_each_member's_sign": {"agree": 2, "disagree": 0}, "on_each_pair's_order": {"agree": 1, "disagree": 0}}, "HSE06 against r²SCAN": {"on_each_member's_sign": {"agree": 2, "disagree": 0}, "on_each_pair's_order": {"agree": 1, "disagree": 0}, "mean_difference": 0.06, "mean_absolute_difference_as_percent_of_the_mean_size": 0.0, "mean_absolute_difference_in_changes_between_members_as_percent_of_their_mean_size": 0.0}, "PBEsol against r²SCAN": {"on_each_member's_sign": {"agree": 2, "disagree": 0}, "on_each_pair's_order": {"agree": 1, "disagree": 0}, "mean_difference": 0.175, "mean_absolute_difference_as_percent_of_the_mean_size": 0.0, "mean_absolute_difference_in_changes_between_members_as_percent_of_their_mean_size": 16.7}}}, {"quantity": "C 1s binding energy from the clean face's vacuum level, in eV", "methods_and_checks": ["Plane-wave PAW DFT in VASP 6.6.1, as the difference of total energies with and without a core hole, corrected on a surface for the hole's periodic images. Each functional takes the same structure, which r²SCAN+rVV10 in our DFT code relaxed, mostly from a learned potential's proposal. Each element's binding energies are tied to one measured line, so the functionals' agreement on their size shows little, and it's their changes between members that test them. The runs have a frozen core, and on our test molecules r²SCAN's 2p shifts of Al, Si, P and S were on average 6 to 7% larger than all-electron PySCF's, by up to 0.6 eV, and some metals' were off by as large a share or more. A small shift whose initial- and final-state parts nearly cancel can be off by a larger one. A member with unlike atoms of an element gives the sort that its note names. Unless the quantity names an element, that atom can be of another element from one member to the next, as the one that binds comes first. Outside metals each face has its own zero, its vacuum level, so a change of binding energy between faces includes that of their potentials, and spectra wouldn't show it as it stands. Members can differ in their site and coverage, and their own records have the known errors."], "members": [{"member": "0", "note": "1s of C in C2H6N, bonded to 3 H and N; the mean of 1 at 289.87 and 1 at 290.33 in r²SCAN; its sort is unchecked against measurements", "r²SCAN": 290.1, "HSE06": 290.11, "PBEsol": 290.11}, {"member": "1", "note": "1s of C in C2H6N, bonded to 3 H and N; its sort is unchecked against measurements", "r²SCAN": 290.64, "HSE06": 290.7, "PBEsol": 290.55}], "agreement": {"margin": 0.1, "all methods": {"on_each_member's_sign": {"agree": 2, "disagree": 0}, "on_each_pair's_order": {"agree": 1, "disagree": 0}}, "HSE06 against r²SCAN": {"on_each_member's_sign": {"agree": 2, "disagree": 0}, "on_each_pair's_order": {"agree": 1, "disagree": 0}, "mean_difference": 0.035, "mean_absolute_difference_as_percent_of_the_mean_size": 0.0, "mean_absolute_difference_in_changes_between_members_as_percent_of_their_mean_size": 9.3}, "PBEsol against r²SCAN": {"on_each_member's_sign": {"agree": 2, "disagree": 0}, "on_each_pair's_order": {"agree": 1, "disagree": 0}, "mean_difference": -0.04, "mean_absolute_difference_as_percent_of_the_mean_size": 0.0, "mean_absolute_difference_in_changes_between_members_as_percent_of_their_mean_size": 18.5}}}, {"quantity": "shift from the substrate's own line, of a surface atom that the species has changed, in eV", "methods_and_checks": ["Plane-wave PAW DFT in VASP 6.6.1, as the difference of total energies with and without a core hole, corrected on a surface for the hole's periodic images. Each functional takes the same structure, which r²SCAN+rVV10 in our DFT code relaxed, mostly from a learned potential's proposal. Each element's binding energies are tied to one measured line, so the functionals' agreement on their size shows little, and it's their changes between members that test them. The runs have a frozen core, and on our test molecules r²SCAN's 2p shifts of Al, Si, P and S were on average 6 to 7% larger than all-electron PySCF's, by up to 0.6 eV, and some metals' were off by as large a share or more. A small shift whose initial- and final-state parts nearly cancel can be off by a larger one. A member with unlike atoms of an element gives the sort that its note names. Unless the quantity names an element, that atom can be of another element from one member to the next, as the one that binds comes first. Outside metals each face has its own zero, its vacuum level, so a change of binding energy between faces includes that of their potentials, and spectra wouldn't show it as it stands. Members can differ in their site and coverage, and their own records have the known errors."], "members": [{"member": "0", "note": "2p3/2 of surface Zn bonded to 2 O, and to N of the species; its sort is unchecked against measurements", "r²SCAN": 0.35, "HSE06": 0.31, "PBEsol": 0.35}, {"member": "1", "note": "2p3/2 of surface Zn bonded to O, and to 2 N of the species; its sort is unchecked against measurements", "r²SCAN": 1.41, "HSE06": 1.46, "PBEsol": 1.31}], "agreement": {"margin": 0.1, "all methods": {"on_each_member's_sign": {"agree": 2, "disagree": 0}, "on_each_pair's_order": {"agree": 1, "disagree": 0}}, "HSE06 against r²SCAN": {"on_each_member's_sign": {"agree": 2, "disagree": 0}, "on_each_pair's_order": {"agree": 1, "disagree": 0}, "mean_difference": 0.005, "mean_absolute_difference_as_percent_of_the_mean_size": 5.1, "mean_absolute_difference_in_changes_between_members_as_percent_of_their_mean_size": 8.5}, "PBEsol against r²SCAN": {"on_each_member's_sign": {"agree": 2, "disagree": 0}, "on_each_pair's_order": {"agree": 1, "disagree": 0}, "mean_difference": -0.05, "mean_absolute_difference_as_percent_of_the_mean_size": 5.7, "mean_absolute_difference_in_changes_between_members_as_percent_of_their_mean_size": 9.4}}}]}